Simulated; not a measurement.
{"formula": "Ca2TiO4", "space_group": "Pnma", "property": "point defect", "of": {"defect": "La on Ca's site", "site": ["Ca", "4c", 0.2223, 0.25, 0.4929]}, "method": {"name": "HSE06 supercell at one k-point, with the atoms held where r²SCAN left them after a search in PBEsol, and corrected for its size", "program": "VASP 6.6.1, with our DFT code for the band gap and the permittivities, and pydefect 0.10.1 for the correction"}, "notes": ["Only the nearest neighbours are listed, so longer bonds may be left out.", "In such a compound of Ti, HSE06's gap may be too wide as well as too narrow, and the levels' depths err with it.", "The remaining notes are on the crystal's structure and ground state.", "In a wide-gap oxide of Ti, V, Nb, Ta, Mo or W, the gap in r²SCAN is typically 0 to 15% below the measured edge of absorption, by our tests."], "caution": "Some of these results are doubtful; see the notes after them.", "structure": {"cell": {"a": 11.356, "b": 6.754, "c": 5.39}, "sites": [["Ca", "4a", 0, 0, 0], ["Ca", "4c", 0.2223, 0.25, 0.4929], ["Ti", "4c", 0.4038, 0.25, 0.9351], ["O", "4c", 0.0479, 0.25, 0.7152], ["O", "4c", 0.4071, 0.25, 0.2755], ["O", "8d", 0.1633, 0.5397, 0.2802]], "relaxed_in": "r²SCAN", "starting_structure": "a guess, made by putting other elements into another crystal's structure, and relaxing or resizing it with learned potentials"}, "values": {"host_band_gap_eV": 5.83, "stable_charges": [1, 0], "further_charges_may_be_stable": true, "transition_levels": [{"charges": "+1/0", "above_valence_band_eV": 5.08, "below_conduction_band_eV": 0.75}]}, "ground_state": {"method": "r²SCAN", "program": "our DFT code", "energy_above_hull_meV_per_atom": 0, "magnetic_order": "none"}, "notes_on_the_results": {"notes": ["Charges from +1 to −1 were calculated, in a supercell of 112 atoms whose images lie 12.7 Å apart. There, at one mean-value k-point, away from Γ, VASP relaxed 13 defect structures with PBEsol, and then, with r²SCAN, the best at each charge that the defect held. A relaxation stops, often at its first step in the second functional, once it is predicted to gain under 4 meV more in the first or 8 meV in the second, and that gain is counted. One that runs out of steps may have up to 50 meV left. The size correction (after Kumagai and Oba) uses a static permittivity of 8.2 to 8.6 by axis. Of two sites it is on the one that is lowest at a charge of +1, by 0.47 eV in PBEsol. Its other charges were started only there, and on another site its levels may differ.", "VASP then ran HSE06 on two of the defect's structures and on the perfect cell, with the atoms held. Those are the states that were stable in r²SCAN or might become so, with any other spin that lay lowest in PBEsol but that neither of the two could hold, and the hybrid hasn't tested any other charge. The valence-band top is the perfect cell's highest level, moved by r²SCAN's step from its k-point to the true top, and the gap of 5.8 eV is HSE06's by our DFT code.", "As the Fermi level rises through the gap, the defect's charge goes from +1 to 0. (+1/0) lies 5.08 eV above the valence-band top and 0.75 eV below the conduction-band bottom. No negative state was found to be stable in the gap (but no starting structure put a second electron into the first one's distortion).", "Counting from the valence-band top, the study from r²SCAN's energies, in the same gap, has (+1/0) at 4.43 eV. That study's energy at a charge of 0 isn't plain r²SCAN's, whose self-interaction tends to spread a carrier. The trapped electron's energy is taken from its orbital, as calculated in the same structure without that carrier.", "At a charge of +1, it has 6 O at 2.35 to 2.50 Å, where Ca had 6 O at 2.31 to 2.47 Å. At a charge of 0, with one unpaired electron and 91% of the atoms' spin on one Ti, it has 6 O at 2.38 to 2.47 Å, where Ca had 6 O at 2.31 to 2.47 Å.", "With self-interaction taken out, the study in r²SCAN traps an electron 1.40 eV from the conduction-band bottom, at a charge of 0. Methods can differ by half an eV or more on such a carrier, even on one structure.", "Where La has a partly filled d or f shell, its levels are less sure, since its structures and spins come from semilocal functionals, and a hybrid too can misplace such a shell. At a charge of −1 the extra electrons spread widely from each of the search's usual starting structures that settled in PBEsol, whose conduction band lies too low. So four distorted starting structures were relaxed again at a k-point where that band lies 0.19 eV higher. The lowest structure that kept those electrons localised was relaxed in r²SCAN at the usual k-point, and kept them there too."], "on_the_method": {"known_error": "Twenty donors' levels were 0.13 eV from measured ones on average, but the eight deeper than 0.1 eV were 0.3 off and the worst 1.2."}}, "run_times": {"this_property": ["Our DFT code, r²SCAN single point (28 atoms, 24 k-points): 15 s on 4 vCPUs (AMD EPYC).", "Our DFT code, HSE06 single point (28 atoms, 18 k-points): 84 s on 16 vCPUs (AMD EPYC).", "Our DFT code, r²SCAN single point with band energies (28 atoms, 64 k-points, bands at 4 k-points): 12 s on 16 vCPUs (AMD EPYC).", "Our DFT code, r²SCAN DFPT Γ-point phonons, permittivity and Born charges with their ground state (28 atoms, 24 k-points, further k-points of its own for the field's response): 58 s on 16 vCPUs (AMD EPYC).", "pydefect, finite-size charge corrections, 20 runs: 2 to 3 s each on 4 vCPUs, summing to 58 s.", "Its runs, timed or not, include those on the perfect crystal, and the semilocal search for the defect's structures."]}}